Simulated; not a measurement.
{"series": "Loss of a proton from Cd(II) with 1 × catecholate, at a net charge of q", "what_changes": "the net charge q, by protons", "about": "These values are gathered from the members' own records, and the series may have further members that aren't given here. A pair of members is compared in the methods that have both. The methods disagree on it if two put it in opposite orders, each by more than any stated margin, and it's otherwise too close to tell if one is within that margin. Signs are counted likewise. A percentage is null where the mean size is within the margin. Agreement between methods doesn't show that they're right.", "quantities": [{"quantity": "pKa, with 12 outer waters", "methods_and_checks": ["Single points in def2-TZVPD and SMD water, with any CCSD(T) in a local approximation (DLPNO) and near its basis limit, on B3LYP-D4's structures and vibrations of the lowest forms that a learned potential proposed, at 25 °C. Any CCSD(T) has ωB97M-V's outer waters. All methods share their arrangements, which scatter by about 6 kJ/mol a solute, so small differences between members may be chance. Against 183 pKa values of complexes and oxoacids that were measured, or follow from measured constants, ωB97M-V's values with 12 outer waters were 1.6 powers of ten off on average (26% of their mean size), with a mean error of −0.3. The other methods' average misses were: PBE0-D3(BJ) 2.2, r²SCAN-D4 2.6, CCSD(T) 2.1 (on 81). Between like-charged cases that differ only in the ion or the ligand, the 1548 changes were off by 55% of their measured mean size, and 90% of the 1221 of a power of ten or more had the right sign. Within one oxidation state, the 563 changes were off by 80% of their measured mean size, and 85% of the 362 of a power of ten or more had the right sign. The check of ωB97M-V, whose marks were 2 powers of ten, 50% and 85%, was missed. "], "members": [{"member": "q = +1", "note": "[Cd(C₆H₅O₂)(H₂O)₄]⁺ ⇌ [Cd(C₆H₄O₂)(H₂O)₃] + H₂O + H⁺.", "ωB97M-V": 7.5, "PBE0-D3(BJ)": 4.2, "r²SCAN-D4": 4.4, "CCSD(T)": 6.6}, {"member": "q = 0", "note": "[Cd(C₆H₄O₂)(H₂O)₃] ⇌ [Cd(C₆H₄O₂)(OH)(H₂O)₂]⁻ + H⁺.", "ωB97M-V": 10.1, "PBE0-D3(BJ)": 9.4, "r²SCAN-D4": 8.8}], "agreement": {"margin": 0.5, "all methods": {"on_each_member's_sign": {"agree": 2, "disagree": 0}, "on_each_pair's_order": {"agree": 1, "disagree": 0}}, "PBE0-D3(BJ) against ωB97M-V": {"on_each_member's_sign": {"agree": 2, "disagree": 0}, "on_each_pair's_order": {"agree": 1, "disagree": 0}, "mean_difference": -2.0, "mean_absolute_difference_as_percent_of_the_mean_size": 22.7, "mean_absolute_difference_in_changes_between_members_as_percent_of_their_mean_size": 100.0}, "r²SCAN-D4 against ωB97M-V": {"on_each_member's_sign": {"agree": 2, "disagree": 0}, "on_each_pair's_order": {"agree": 1, "disagree": 0}, "mean_difference": -2.2, "mean_absolute_difference_as_percent_of_the_mean_size": 25.0, "mean_absolute_difference_in_changes_between_members_as_percent_of_their_mean_size": 69.2}}}, {"quantity": "pKa, with no outer waters", "methods_and_checks": ["Single points in def2-TZVPD and SMD water, with any CCSD(T) in a local approximation (DLPNO) and near its basis limit, on B3LYP-D4's structures and vibrations of the lowest forms that a learned potential proposed, at 25 °C. Each species' form was chosen by ωB97M-V, allowing for outer waters, and so needn't be its lowest without them, or in another method. Against 184 pKa values of complexes and oxoacids that were measured, or follow from measured constants, ωB97M-V's values with no outer waters were 3.7 powers of ten off on average (61% of their mean size), with a mean error of −1.6. The other methods' average misses were: PBE0-D3(BJ) 3.7, r²SCAN-D4 3.6, LC-ωPBE-D3(BJ) 3.8, CCSD(T) 4.3 (on 98). Between like-charged cases that differ only in the ion or the ligand, the 1583 changes were off by 91% of their measured mean size, and 87% of the 1256 of a power of ten or more had the right sign. Within one oxidation state, the 564 changes were off by 118% of their measured mean size, and 85% of the 363 of a power of ten or more had the right sign. The check of ωB97M-V, whose marks were 2 powers of ten, 50% and 85%, was missed. "], "members": [{"member": "q = +1", "note": "[Cd(C₆H₅O₂)(H₂O)₄]⁺ ⇌ [Cd(C₆H₄O₂)(H₂O)₃] + H₂O + H⁺.", "ωB97M-V": 7.5, "PBE0-D3(BJ)": 9.0, "r²SCAN-D4": 8.0, "LC-ωPBE-D3(BJ)": 9.9, "CCSD(T)": 8.2}, {"member": "q = 0", "note": "[Cd(C₆H₄O₂)(H₂O)₃] ⇌ [Cd(C₆H₄O₂)(OH)(H₂O)]⁻ + H₂O + H⁺.", "ωB97M-V": 10.4, "PBE0-D3(BJ)": 11.9, "r²SCAN-D4": 11.4, "LC-ωPBE-D3(BJ)": 12.3, "CCSD(T)": 12.3}], "agreement": {"margin": 0.5, "all methods": {"on_each_member's_sign": {"agree": 2, "disagree": 0}, "on_each_pair's_order": {"agree": 1, "disagree": 0}}, "PBE0-D3(BJ) against ωB97M-V": {"on_each_member's_sign": {"agree": 2, "disagree": 0}, "on_each_pair's_order": {"agree": 1, "disagree": 0}, "mean_difference": 1.5, "mean_absolute_difference_as_percent_of_the_mean_size": 16.8, "mean_absolute_difference_in_changes_between_members_as_percent_of_their_mean_size": 0.0}, "r²SCAN-D4 against ωB97M-V": {"on_each_member's_sign": {"agree": 2, "disagree": 0}, "on_each_pair's_order": {"agree": 1, "disagree": 0}, "mean_difference": 0.75, "mean_absolute_difference_as_percent_of_the_mean_size": 8.4, "mean_absolute_difference_in_changes_between_members_as_percent_of_their_mean_size": 17.2}, "LC-ωPBE-D3(BJ) against ωB97M-V": {"on_each_member's_sign": {"agree": 2, "disagree": 0}, "on_each_pair's_order": {"agree": 1, "disagree": 0}, "mean_difference": 2.15, "mean_absolute_difference_as_percent_of_the_mean_size": 24.0, "mean_absolute_difference_in_changes_between_members_as_percent_of_their_mean_size": 17.2}, "CCSD(T) against ωB97M-V": {"on_each_member's_sign": {"agree": 2, "disagree": 0}, "on_each_pair's_order": {"agree": 1, "disagree": 0}, "mean_difference": 1.3, "mean_absolute_difference_as_percent_of_the_mean_size": 14.5, "mean_absolute_difference_in_changes_between_members_as_percent_of_their_mean_size": 41.4}}}]}